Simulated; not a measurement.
{"formula": "Sr3Ge5", "space_group": "Fdd2", "property": "Bader charges", "method": {"name": "r²SCAN, with Bader's analysis of the density", "program": "our DFT code", "known_error": "In our tests on over 100 crystals, our DFT code's and VASP's mean charges of an element differed by 0.01 e in the median, and by about 0.3 e at most, in perchlorates, where our DFT code's match a calculation with all the electrons."}, "notes": ["Sites are numbered by element in the order of the structure's list, and are given only where an element's atoms differ by 0.05 e or more.", "A Bader charge is not an oxidation state: in a salt it's usually smaller, and in an alloy it also counts how the atoms share the space.", "Our own script averages the atoms' charges, and gives any maximum of the density on a bond between two like atoms of a non-metal or metalloid to those atoms.", "Electrons between the atoms, as in an electride, count as an atom's unless the density has a maximum there."], "caution": "The crystal's structure or ground state is in some doubt; see the notes after the results.", "values": {"mean_charges_e": {"Sr": 1.38, "Ge": -0.83}, "charges_of_unlike_sites_e": {"Ge1": -0.75, "Ge2": -0.89, "Ge3": -0.8}, "mean_basin_volumes_Å3": {"Sr": 20.4, "Ge": 31.0}}, "structure": {"cell": {"a": 6.246, "b": 18.846, "c": 14.691}, "sites": [["Sr", "8a", 0, 0, 0], ["Sr", "16b", 0.0182, 0.1696, 0.5019], ["Ge", "8a", 0, 0, 0.5723], ["Ge", "16b", 0.0092, 0.1633, 0.0848], ["Ge", "16b", 0.022, 0.1695, 0.9159]], "relaxed_in": "r²SCAN", "starting_structure": "a calculated one from the Alexandria database"}, "ground_state": {"method": "r²SCAN", "program": "our DFT code", "energy_above_hull_meV_per_atom": 31, "magnetic_order": "none"}, "notes_on_the_results": {"notes": ["The remaining notes are on the crystal's structure and ground state.", "Another structure of this formula, one built by analogy with a form of Yb₃Ge₅, in space group P-62m, lies 14 meV per atom below the crystal.", "The ground state's bands, in r²SCAN, touch or overlap only slightly, and that functional can close a real gap."]}, "run_times": {"this_property": ["Our DFT code, r²SCAN single point with Bader charges (16 atoms, 240 k-points): 50 s on 16 vCPUs (Intel Xeon)."]}}